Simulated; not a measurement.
{"formula": "ZrNiAs", "space_group": "P6_3/mmc", "property": "optical response and colour of a metal", "method": {"name": "r²SCAN", "program": "dft", "known_error": "In our tests on 21 metals, its reflectance near 633 nm missed the measured one by 4 percentage points in the median, but by 19 to 28 in copper, TiN and AuAl₂, and in an earlier test by 38 in VN."}, "notes": ["The spectrum is that of independent particles, without local fields or spin–orbit coupling. The free electrons' damping isn't calculated, but taken as 0.1 eV. The transitions between bands are smeared by 0.1 eV, and their lifetimes, which would smooth peaks and dips, are left out.", "A reflectance is a flat surface's at normal incidence, and the colour is that of its mirror reflection in daylight. They and ε are means over polarisations. The film is free-standing and has that mean ε, and the sunlight is AM1.5G. The sphere is far smaller than the wavelength, and a value for a range is a mean over photon energy. The dip is the lowest clear local minimum from 390 to 750 nm, and its place is only rough.", "The lowest plasmon is taken as the first energy at which ε₁ rises through zero with an ε₂ under 2, or under 5 if that zero is sharp. The strongest peak of energy loss can lie far higher. Over 8 eV ε₁ often grazes zero, so the plasmon can be many eV wide, and another zero could have counted. Its energy hasn't been tested against measurement."], "structure": {"cell": {"a": 3.876, "c": 7.37}, "sites": [["Zr", "2a", 0, 0, 0], ["Ni", "2c", "1/3", "2/3", 0.25], ["As", "2d", "1/3", "2/3", 0.75]], "relaxed_in": "r²SCAN", "starting_structure": "a calculated one from the Alexandria database"}, "values": {"unscreened_plasma_energy_of_free_electrons_eV": 3.91, "least_unscreened_plasma_energy_over_polarisations_eV": 3.6, "polarisation_of_plasmon_and_onset": "along c", "lowest_plasmon_eV": 17.98, "interband_onset_eV": null, "reflectance_percent": {"450 nm": 47, "550 nm": 44, "633 nm": 46, "650 nm": 46}, "permittivity_at_633_nm": {"ε1": 5.9, "ε2": 16}, "dip_in_reflectance": {"wavelength_nm": 500, "reflectance_percent": 42}, "interband_ε2": {"0.5 eV": 23, "0.75 eV": 13, "1 eV": 16, "1.25 eV": 22, "1.5 eV": 18, "2 eV": 16, "3 eV": 11, "5 eV": 10}, "colour_CIELAB": {"L*": 72, "a*": 2, "b*": 0, "C*": 2}, "sunlight_absorbed_by_an_opaque_piece_percent": 51, "daylight_through_a_10_nm_film_percent": 29, "width_of_hyperbolic_range_eV": 0.0, "absorption_of_a_small_sphere_in_water_um2_per_um3": {"400 to 700 nm": 14, "700 to 1350 nm": 6.0}, "mean_interband_ε2_from_800_to_2500_nm": 18}, "ground_state": {"method": "r²SCAN", "program": "dft", "energy_above_hull_meV_per_atom": 1, "magnetic_order": "none"}, "notes_on_the_results": {"notes": ["The free electrons' plasma energy is 3.91 eV (3.6 across c and 4.5 along c). The plasmon is given for light polarised along c, where the crystal conducts best. That polarisation's ε₁ first rises through zero at 0.96 eV, but with an ε₂ of 13 that is too damped to count as a plasmon. The lowest zero that is sharp, or has little loss, is the plasmon at 17.98 eV.", "Up to 8 eV, the mean ε₂ of the transitions between bands has local peaks of 23 at 1.3 eV and 9.5 at 6.4 eV. For light polarised along c, the ε₂ of the transitions between bands is already over 1 at 0.3 eV, the lowest energy that is looked at, so no onset is given. A clear window, in which it stays under 1 just above the plasmon, is looked for only where the plasmon lies under 5 eV.", "At 633 nm, depending on the polarisation, it reflects 45% across c and 47% along c, a contrast of 2 points.", "The absorption of a small sphere of it in water has no strong, clear peak between 0.5 and 5 eV, but rises to 43 μm² per μm³ by 5 eV. The sphere's plasmon needs ε₁ near −3.5 and a small ε₂.", "From 4.50 eV to 5.68 eV, ε₁ is negative for one polarisation and positive for another, and that is the widest of several such stretches. But to count as hyperbolic it has to be larger in size than ε₂ in both, and no such range is 0.05 eV wide. Within that stretch it comes nearest at 5.55 eV, where ε is −2.3 + 8.8i across c and 3.6 + 14i along c."]}, "run_times": {"this_property": ["r²SCAN single point with independent-particle optics (6 atoms, 726 k-points, 96 bands, k·p interpolation between the k-points): 95 s on 4 vCPUs (Intel Xeon)."]}}